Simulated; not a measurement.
{"material": "amorphous La₀.₈Ba₀.₂O₁.₄ on SiGe", "family": "amorphous insulators on silicon, germanium and other cubic channels", "design": {"channel": "SiGe", "host": "La", "guest": "Ba", "share": 0.2, "nitrogen": 0}, "what": "one periodic stack of amorphous La₀.₈Ba₀.₂O₁.₄ and SiGe(001), with two interfaces", "formula": "Ba9La36Ge44O79Si44", "method": "A stack is periodic, with two abrupt interfaces on SiGe(001), and has no native oxide, interlayer, hydrogen or fixed charge. The insulator has just enough extra anions to take the electrons of the faces' cut bonds. The channel is an unstrained, ordered cell of eight atoms, and not a random alloy. The insulator was melted and quenched between the faces by the learned potential PET-MAD, with every mass set to 25 u, under restraints that keep the channel whole, its back bonds free of anions, the anions apart and the film unpolarised. Then r²SCAN relaxed it for up to about eight steps at one k-point, with the channel's inner planes held, and lined up the two sides by the potentials at their atoms. The insulator's edges are medians over 6 cells of the glass alone, which PET-MAD quenched and r²SCAN relaxed. They are from PBE0 with 1/ε∞ of exact exchange, in one snapshot of PET-MAD's zero-point and 300 K vibrations. The channel's edges are HSE06's at r²SCAN's lattice, with the valence edge raised as spin–orbit coupling raises r²SCAN's. The code is our DFT code, but for the channel's lattice and spin–orbit shift and the glass's ε∞, which are VASP's.", "check_against_measurements": {"summary": "This method failed its check, against internal photoemission from one group on 12 channels and photoemission from seven groups on silicon. Between channels, a change in the insulator's conduction edge over the channel's valence edge was 0.68 eV off (root mean square), where 0.5 was allowed and predicting no change gives 0.70. A change of insulator was 0.69 eV off for electrons, against 0.64, and 0.87 for holes, against 0.92. Without silica, both were about twice as far off as predicting no change. Against internal photoemission, the conduction edges of insulators other than silica lay 0.5 eV too low on silicon, on average, and 0.5 eV too high on germanium. Barriers for holes were 0.7 eV too high on average, and Al₂O₃'s and HfO₂'s on silicon 0.9 to 2.3 eV too high. Nine of the alloy channels weren't compared, SiGe among them. The channel's gap, which the barrier for electrons subtracts, is unchecked, as are the density, the permittivity and the bonds.", "properties": {}}, "caveats": ["The potential feels no long-range field, and it sets where the ions near the interface end up, and so the interface's dipole. Melting eight pairs again in r²SCAN moved their mean barriers by up to 0.7 eV, and the standard errors leave that out.", "A stack has a gap if r²SCAN gives it over 0.3 eV at its one k-point. The others are averaged in, and the mean is unsound if they are the majority.", "By our own rule, a cell is partly crystallised if its cations' strongest Bragg peak is over half a perfect crystal's. Glassy ones have 0.15 to 0.4 of it, and some lie between.", "The hybrid's gaps of these glasses can miss those of real films by about 2 eV either way. Silica's is 9.9 eV against a measured 8.9 (Afanas'ev and Stesmans, 2000)."], "this_stack": {"electron_barrier_ev": 1.567, "hole_barrier_ev": 2.301, "r2scan_gap_at_one_k_point_ev": 1.026}, "mean_of_all_stacks": {"electron_barrier_ev": 1.757, "hole_barrier_ev": 2.113, "percent_with_a_gap": 100.0}, "partly_crystallised": false, "strongest_bragg_peak_of_the_cations": 0.277, "mean_atom_of_the_channel_faces": {"bonds_to_insulator_anions": 2.062, "bonds_to_insulator_cations": 0.0, "bonds_along_the_face": 0.0, "share_with_under_four_bonds": 0.0}, "largest_force_left_ev_angstrom": 0.318, "quench_ps": 13.8, "structure_from_learned_potential": {"lattice_angstrom": [[11.106, 0.0, 0.0], [0.0, 11.106, 0.0], [0.0, 0.0, 35.17]], "sites_fractional": [["Si", 0.9887, 0.9627, 0.3999], ["Ge", 0.2469, 0.2788, 0.3904], ["Si", 0.9882, 0.4882, 0.3938], ["Ge", 0.2707, 0.7545, 0.3942], ["Si", 0.4704, 0.9872, 0.3981], ["Ge", 0.778, 0.2685, 0.395], ["Si", 0.4932, 0.4574, 0.3931], ["Ge", 0.7579, 0.7689, 0.4006], ["Si", 0.1153, 0.3877, 0.3504], ["Ge", 0.3699, 0.1241, 0.3567], ["Si", 0.1191, 0.8647, 0.3564], ["Ge", 0.3958, 0.6181, 0.3569], ["Si", 0.6285, 0.3625, 0.3528], ["Ge", 0.8916, 0.1164, 0.3598], ["Si", 0.6208, 0.8856, 0.3597], ["Ge", 0.8721, 0.6288, 0.3583], ["Si", 0.0026, 0.2459, 0.316], ["Ge", 0.2418, 0.9975, 0.317], ["Si", 0.9993, 0.7445, 0.3164], ["Ge", 0.2532, 0.5081, 0.3154], ["Si", 0.4996, 0.243, 0.3156], ["Ge", 0.7492, 0.0047, 0.3185], ["Si", 0.5101, 0.7536, 0.3175], ["Ge", 0.7467, 0.5028, 0.3166], ["Si", 0.1223, 0.125, 0.2763], ["Ge", 0.3778, 0.375, 0.2763], ["Si", 0.1223, 0.625, 0.2763], ["Ge", 0.3778, 0.875, 0.2763], ["Si", 0.6223, 0.125, 0.2763], ["Ge", 0.8778, 0.375, 0.2763], ["Si", 0.6223, 0.625, 0.2763], ["Ge", 0.8778, 0.875, 0.2763], ["Si", 0.0027, 0.0, 0.2368], ["Ge", 0.2472, 0.25, 0.2368], ["Si", 0.0027, 0.5, 0.2368], ["Ge", 0.2472, 0.75, 0.2368], ["Si", 0.5027, 0.0, 0.2368], ["Ge", 0.7472, 0.25, 0.2368], ["Si", 0.5027, 0.5, 0.2368], ["Ge", 0.7472, 0.75, 0.2368], ["Si", 0.1223, 0.375, 0.1974], ["Ge", 0.3778, 0.125, 0.1974], ["Si", 0.1223, 0.875, 0.1974], ["Ge", 0.3778, 0.625, 0.1974], ["Si", 0.6223, 0.375, 0.1974], ["Ge", 0.8778, 0.125, 0.1974], ["Si", 0.6223, 0.875, 0.1974], ["Ge", 0.8778, 0.625, 0.1974], ["Si", 0.0027, 0.25, 0.1579], ["Ge", 0.2472, 0.0, 0.1579], ["Si", 0.0027, 0.75, 0.1579], ["Ge", 0.2472, 0.5, 0.1579], ["Si", 0.5027, 0.25, 0.1579], ["Ge", 0.7472, 0.0, 0.1579], ["Si", 0.5027, 0.75, 0.1579], ["Ge", 0.7472, 0.5, 0.1579], ["Si", 0.1223, 0.125, 0.1184], ["Ge", 0.3778, 0.375, 0.1184], ["Si", 0.1223, 0.625, 0.1184], ["Ge", 0.3778, 0.875, 0.1184], ["Si", 0.6223, 0.125, 0.1184], ["Ge", 0.8778, 0.375, 0.1184], ["Si", 0.6223, 0.625, 0.1184], ["Ge", 0.8778, 0.875, 0.1184], ["Si", 0.0108, 0.9971, 0.0783], ["Ge", 0.2445, 0.2481, 0.0779], ["Si", 0.0019, 0.5044, 0.0772], ["Ge", 0.2437, 0.7516, 0.0787], ["Si", 0.5034, 0.002, 0.0779], ["Ge", 0.755, 0.2382, 0.0782], ["Si", 0.5064, 0.4983, 0.0793], ["Ge", 0.7484, 0.7469, 0.076], ["Si", 0.1176, 0.3758, 0.0381], ["Ge", 0.3745, 0.1218, 0.0379], ["Si", 0.1024, 0.8539, 0.0381], ["Ge", 0.3837, 0.6283, 0.0411], ["Si", 0.6217, 0.3608, 0.0421], ["Ge", 0.8959, 0.1244, 0.0355], ["Si", 0.6199, 0.8753, 0.037], ["Ge", 0.8815, 0.6238, 0.0333], ["Si", 0.9912, 0.2759, 0.9934], ["Ge", 0.2577, 0.9633, 0.0033], ["Si", 0.938, 0.7244, 0.9745], ["Ge", 0.2673, 0.4889, 0.0027], ["Si", 0.4846, 0.2672, 0.0009], ["Ge", 0.7709, 0.9807, 0.9984], ["Si", 0.4785, 0.7674, 0.9987], ["Ge", 0.7532, 0.4682, 0.0011], ["O", 0.7303, 0.2362, 0.4412], ["La", 0.5567, 0.1634, 0.7526], ["O", 0.0412, 0.5047, 0.7379], ["La", 0.2862, 0.4956, 0.4697], ["O", 0.7727, 0.1575, 0.7555], ["O", 0.5534, 0.9534, 0.8996], ["La", 0.6125, 0.7013, 0.619], ["La", 0.3468, 0.8783, 0.9054], ["O", 0.5289, 0.7136, 0.9585], ["La", 0.3011, 0.9009, 0.5989], ["La", 0.625, 0.364, 0.6596], ["O", 0.6743, 0.4837, 0.9576], ["La", 0.6897, 0.8042, 0.9256], ["La", 0.5366, 0.2527, 0.4646], ["O", 0.8308, 0.2155, 0.8878], ["O", 0.9952, 0.7727, 0.53], ["O", 0.4318, 0.3301, 0.6351], ["La", 0.5968, 0.922, 0.8277], ["La", 0.1774, 0.6627, 0.7239], ["La", 0.8002, 0.4375, 0.5744], ["O", 0.3747, 0.877, 0.4078], ["O", 0.4034, 0.7248, 0.6109], ["O", 0.3256, 0.4842, 0.7139], ["Ba", 0.1228, 0.2959, 0.8571], ["O", 0.8748, 0.6506, 0.9394], ["La", 0.3246, 0.664, 0.8201], ["O", 0.1925, 0.1348, 0.6033], ["O", 0.69, 0.8759, 0.5876], ["O", 0.5591, 0.4642, 0.4342], ["La", 0.6395, 0.146, 0.9061], ["O", 0.2491, 0.7036, 0.4425], ["La", 0.995, 0.8402, 0.8277], ["O", 0.9644, 0.3177, 0.7992], ["Ba", 0.9298, 0.6058, 0.6723], ["O", 0.2868, 0.1041, 0.8817], ["O", 0.0521, 0.0578, 0.828], ["O", 0.4445, 0.5987, 0.4968], ["O", 0.714, 0.2488, 0.6105], ["O", 0.0953, 0.8442, 0.6112], ["O", 0.5165, 0.1041, 0.6909], ["O", 0.835, 0.4846, 0.5117], ["O", 0.1554, 0.6019, 0.6576], ["O", 0.5014, 0.558, 0.8052], ["O", 0.4497, 0.041, 0.6084], ["O", 0.3756, 0.7249, 0.7433], ["La", 0.2603, 0.0337, 0.8211], ["La", 0.8489, 0.1457, 0.8202], ["Ba", 0.0178, 0.9934, 0.9309], ["O", 0.5135, 0.2092, 0.9593], ["La", 0.8312, 0.3658, 0.7425], ["O", 0.0166, 0.4652, 0.8858], ["La", 0.0728, 0.8002, 0.4753], ["O", 0.8801, 0.9998, 0.6408], ["Ba", 0.4327, 0.8204, 0.4796], ["O", 0.2903, 0.9339, 0.6655], ["O", 0.2317, 0.9089, 0.5], ["O", 0.6239, 0.1309, 0.8368], ["O", 0.2466, 0.5324, 0.9551], ["O", 0.6287, 0.8524, 0.6718], ["O", 0.1812, 0.2736, 0.436], ["O", 0.3564, 0.2594, 0.5067], ["La", 0.1223, 0.6327, 0.9091], ["La", 0.4651, 0.5159, 0.9253], ["O", 0.136, 0.1619, 0.6891], ["O", 0.0708, 0.7584, 0.96], ["La", 0.1651, 0.2908, 0.5609], ["O", 0.2214, 0.4714, 0.8176], ["O", 0.2941, 0.4518, 0.5802], ["O", 0.6546, 0.7547, 0.8663], ["O", 0.8898, 0.3852, 0.409], ["Ba", 0.1899, 0.3178, 0.743], ["O", 0.6939, 0.7175, 0.4432], ["La", 0.5069, 0.5494, 0.7366], ["O", 0.6045, 0.3623, 0.5135], ["La", 0.6495, 0.5558, 0.4862], ["O", 0.6074, 0.3567, 0.7297], ["O", 0.5697, 0.9493, 0.7599], ["O", 0.8757, 0.3615, 0.9797], ["La", 0.3426, 0.5336, 0.6428], ["O", 0.3822, 0.8743, 0.837], ["O", 0.8425, 0.6449, 0.6031], ["Ba", 0.9565, 0.2292, 0.6416], ["O", 0.055, 0.5316, 0.4321], ["O", 0.9049, 0.6631, 0.8426], ["O", 0.5522, 0.5672, 0.6712], ["O", 0.0092, 0.8074, 0.7102], ["O", 0.3749, 0.3755, 0.4073], ["La", 0.0741, 0.9523, 0.6692], ["O", 0.3727, 0.8592, 0.9839], ["La", 0.4737, 0.3535, 0.5662], ["La", 0.2899, 0.2171, 0.9387], ["O", 0.1316, 0.7181, 0.7932], ["O", 0.0639, 0.2089, 0.5087], ["O", 0.2316, 0.0129, 0.955], ["O", 0.3612, 0.3583, 0.8983], ["La", 0.4588, 0.8861, 0.7055], ["O", 0.7396, 0.02, 0.9498], ["O", 0.8314, 0.3939, 0.677], ["O", 0.3532, 0.1816, 0.7858], ["La", 0.3281, 0.1557, 0.6542], ["O", 0.4956, 0.0468, 0.4393], ["O", 0.8112, 0.9323, 0.808], ["O", 0.3412, 0.6618, 0.8901], ["O", 0.86, 0.8528, 0.9764], ["O", 0.0672, 0.2268, 0.9573], ["O", 0.1352, 0.4739, 0.5092], ["La", 0.651, 0.0335, 0.6281], ["O", 0.0673, 0.9961, 0.4372], ["O", 0.7825, 0.5364, 0.7736], ["O", 0.6047, 0.4958, 0.5924], ["O", 0.8886, 0.8642, 0.4162], ["O", 0.1335, 0.8381, 0.8816], ["O", 0.6399, 0.4452, 0.8778], ["Ba", 0.7923, 0.9285, 0.7312], ["La", 0.0132, 0.5304, 0.804], ["La", 0.6998, 0.5882, 0.8311], ["O", 0.9997, 0.3864, 0.5878], ["La", 0.8984, 0.8464, 0.585], ["O", 0.3869, 0.375, 0.9873], ["La", 0.2093, 0.1108, 0.4782], ["Ba", 0.1046, 0.605, 0.5752], ["La", 0.9756, 0.3758, 0.4784], ["La", 0.8307, 0.4223, 0.9113], ["Ba", 0.4541, 0.3415, 0.8338]]}, "structure_after_r2scan": {"lattice_angstrom": [[11.106, 0.0, 0.0], [0.0, 11.106, 0.0], [0.0, 0.0, 35.17]], "sites_fractional": [["Si", 0.9863, 0.9687, 0.3981], ["Ge", 0.2437, 0.2806, 0.3894], ["Si", 0.9867, 0.4899, 0.3913], ["Ge", 0.2695, 0.7584, 0.3956], ["Si", 0.4674, 0.9899, 0.4001], ["Ge", 0.7722, 0.2719, 0.3946], ["Si", 0.4879, 0.4591, 0.3933], ["Ge", 0.7574, 0.7742, 0.3988], ["Si", 0.1154, 0.3882, 0.349], ["Ge", 0.3675, 0.1246, 0.3575], ["Si", 0.1189, 0.8661, 0.3566], ["Ge", 0.3922, 0.6218, 0.358], ["Si", 0.6238, 0.3651, 0.3528], ["Ge", 0.887, 0.1211, 0.3593], ["Si", 0.618, 0.8895, 0.3601], ["Ge", 0.8705, 0.6328, 0.3574], ["Si", 0.0015, 0.2464, 0.3153], ["Ge", 0.2424, 0.9968, 0.3168], ["Si", 0.0, 0.7462, 0.3159], ["Ge", 0.2545, 0.5088, 0.315], ["Si", 0.498, 0.2426, 0.3157], ["Ge", 0.7482, 0.0044, 0.3179], ["Si", 0.5088, 0.7545, 0.3177], ["Ge", 0.7463, 0.5023, 0.3163], ["Si", 0.1223, 0.125, 0.2763], ["Ge", 0.3778, 0.375, 0.2763], ["Si", 0.1223, 0.625, 0.2763], ["Ge", 0.3778, 0.875, 0.2763], ["Si", 0.6223, 0.125, 0.2763], ["Ge", 0.8778, 0.375, 0.2763], ["Si", 0.6223, 0.625, 0.2763], ["Ge", 0.8778, 0.875, 0.2763], ["Si", 0.0027, 0.0, 0.2368], ["Ge", 0.2472, 0.25, 0.2368], ["Si", 0.0027, 0.5, 0.2368], ["Ge", 0.2472, 0.75, 0.2368], ["Si", 0.5027, 0.0, 0.2368], ["Ge", 0.7472, 0.25, 0.2368], ["Si", 0.5027, 0.5, 0.2368], ["Ge", 0.7472, 0.75, 0.2368], ["Si", 0.1223, 0.375, 0.1974], ["Ge", 0.3778, 0.125, 0.1974], ["Si", 0.1223, 0.875, 0.1974], ["Ge", 0.3778, 0.625, 0.1974], ["Si", 0.6223, 0.375, 0.1974], ["Ge", 0.8778, 0.125, 0.1974], ["Si", 0.6223, 0.875, 0.1974], ["Ge", 0.8778, 0.625, 0.1974], ["Si", 0.0027, 0.25, 0.1579], ["Ge", 0.2472, 0.0, 0.1579], ["Si", 0.0027, 0.75, 0.1579], ["Ge", 0.2472, 0.5, 0.1579], ["Si", 0.5027, 0.25, 0.1579], ["Ge", 0.7472, 0.0, 0.1579], ["Si", 0.5027, 0.75, 0.1579], ["Ge", 0.7472, 0.5, 0.1579], ["Si", 0.1223, 0.125, 0.1184], ["Ge", 0.3778, 0.375, 0.1184], ["Si", 0.1223, 0.625, 0.1184], ["Ge", 0.3778, 0.875, 0.1184], ["Si", 0.6223, 0.125, 0.1184], ["Ge", 0.8778, 0.375, 0.1184], ["Si", 0.6223, 0.625, 0.1184], ["Ge", 0.8778, 0.875, 0.1184], ["Si", 0.0107, 0.9967, 0.0778], ["Ge", 0.2419, 0.2499, 0.079], ["Si", 0.9992, 0.5075, 0.0767], ["Ge", 0.245, 0.7514, 0.0788], ["Si", 0.5022, 0.0019, 0.079], ["Ge", 0.7564, 0.2381, 0.0795], ["Si", 0.506, 0.4981, 0.0797], ["Ge", 0.7477, 0.7489, 0.0761], ["Si", 0.1163, 0.377, 0.0385], ["Ge", 0.3685, 0.1189, 0.0407], ["Si", 0.1003, 0.8493, 0.0381], ["Ge", 0.3845, 0.6276, 0.0405], ["Si", 0.6221, 0.3584, 0.0443], ["Ge", 0.8958, 0.13, 0.0357], ["Si", 0.6216, 0.8813, 0.0373], ["Ge", 0.8771, 0.6285, 0.0325], ["Si", 0.9885, 0.2814, 0.993], ["Ge", 0.2534, 0.9629, 0.005], ["Si", 0.9221, 0.735, 0.9735], ["Ge", 0.2682, 0.4838, 0.003], ["Si", 0.4824, 0.2608, 0.0059], ["Ge", 0.7691, 0.9949, 0.9973], ["Si", 0.4797, 0.7723, 0.0002], ["Ge", 0.751, 0.4645, 0.0029], ["O", 0.7319, 0.2478, 0.4421], ["La", 0.5248, 0.184, 0.7514], ["O", 0.001, 0.5111, 0.7406], ["La", 0.2655, 0.4867, 0.4685], ["O", 0.7418, 0.1808, 0.7541], ["O", 0.5304, 0.9804, 0.9001], ["La", 0.587, 0.719, 0.6182], ["La", 0.342, 0.8857, 0.9063], ["O", 0.5328, 0.7232, 0.9599], ["La", 0.2688, 0.9109, 0.5966], ["La", 0.5867, 0.383, 0.6573], ["O", 0.6631, 0.4725, 0.9608], ["La", 0.6803, 0.8347, 0.9254], ["La", 0.5359, 0.2579, 0.4675], ["O", 0.8058, 0.2611, 0.8845], ["O", 0.9663, 0.7911, 0.5249], ["O", 0.3956, 0.3527, 0.6283], ["La", 0.5727, 0.9533, 0.8267], ["La", 0.1311, 0.6734, 0.7248], ["La", 0.7576, 0.4119, 0.5688], ["O", 0.3743, 0.8784, 0.4103], ["O", 0.377, 0.7354, 0.6081], ["O", 0.2812, 0.4934, 0.7143], ["Ba", 0.0741, 0.2908, 0.866], ["O", 0.8328, 0.6736, 0.9422], ["La", 0.2916, 0.6939, 0.82], ["O", 0.1573, 0.1462, 0.6024], ["O", 0.6572, 0.8955, 0.5848], ["O", 0.5536, 0.4669, 0.4344], ["La", 0.6193, 0.1782, 0.9063], ["O", 0.2437, 0.7069, 0.4434], ["La", 0.9518, 0.8407, 0.8303], ["O", 0.9659, 0.31, 0.7989], ["Ba", 0.8907, 0.6276, 0.6683], ["O", 0.242, 0.118, 0.8849], ["O", 0.0074, 0.0542, 0.8424], ["O", 0.4342, 0.5804, 0.5034], ["O", 0.6912, 0.2562, 0.6112], ["O", 0.0632, 0.8617, 0.6083], ["O", 0.4828, 0.1276, 0.6896], ["O", 0.8201, 0.4879, 0.5075], ["O", 0.1136, 0.6173, 0.6576], ["O", 0.4664, 0.5867, 0.8031], ["O", 0.4157, 0.0526, 0.6073], ["O", 0.3311, 0.7429, 0.7414], ["La", 0.2207, 0.0459, 0.8252], ["La", 0.8253, 0.1606, 0.8188], ["Ba", 0.0236, 0.9958, 0.9246], ["O", 0.5118, 0.1952, 0.9662], ["La", 0.801, 0.3828, 0.7411], ["O", 0.006, 0.4782, 0.8926], ["La", 0.0585, 0.8097, 0.4732], ["O", 0.8479, 0.016, 0.6401], ["Ba", 0.4137, 0.8183, 0.4844], ["O", 0.2593, 0.9489, 0.6642], ["O", 0.2212, 0.9174, 0.5009], ["O", 0.6067, 0.154, 0.8364], ["O", 0.2478, 0.5096, 0.9538], ["O", 0.5972, 0.8688, 0.6702], ["O", 0.1715, 0.2779, 0.4342], ["O", 0.3437, 0.29, 0.5014], ["La", 0.1351, 0.6291, 0.9071], ["La", 0.4713, 0.5246, 0.9285], ["O", 0.1038, 0.1722, 0.6884], ["O", 0.0553, 0.7484, 0.9564], ["La", 0.1319, 0.3035, 0.5615], ["O", 0.2018, 0.5039, 0.8335], ["O", 0.2421, 0.4802, 0.5794], ["O", 0.6743, 0.8075, 0.8638], ["O", 0.885, 0.3893, 0.4052], ["Ba", 0.1498, 0.3168, 0.7433], ["O", 0.6945, 0.7209, 0.4413], ["La", 0.4572, 0.5638, 0.7345], ["O", 0.6015, 0.363, 0.5176], ["La", 0.6443, 0.5679, 0.4847], ["O", 0.5745, 0.3788, 0.7284], ["O", 0.5386, 0.9718, 0.7578], ["O", 0.8763, 0.3704, 0.9802], ["La", 0.2995, 0.5547, 0.6413], ["O", 0.3617, 0.8983, 0.8373], ["O", 0.8177, 0.6834, 0.6017], ["Ba", 0.9223, 0.2446, 0.6431], ["O", 0.0524, 0.5303, 0.43], ["O", 0.8776, 0.6567, 0.8471], ["O", 0.5101, 0.5855, 0.6697], ["O", 0.9743, 0.8224, 0.7089], ["O", 0.3701, 0.3766, 0.4067], ["La", 0.045, 0.9641, 0.6668], ["O", 0.3697, 0.8601, 0.9864], ["La", 0.4331, 0.4157, 0.5592], ["La", 0.2912, 0.221, 0.9409], ["O", 0.0903, 0.7246, 0.7939], ["O", 0.0484, 0.2112, 0.5069], ["O", 0.229, 0.0151, 0.9572], ["O", 0.4179, 0.3303, 0.9036], ["La", 0.4261, 0.9015, 0.7042], ["O", 0.7365, 0.0379, 0.9493], ["O", 0.7927, 0.416, 0.6758], ["O", 0.3163, 0.1969, 0.7904], ["La", 0.2989, 0.1722, 0.6508], ["O", 0.4927, 0.0519, 0.4411], ["O", 0.7903, 0.95, 0.8022], ["O", 0.3491, 0.6759, 0.8932], ["O", 0.866, 0.8735, 0.9776], ["O", 0.0627, 0.2303, 0.9569], ["O", 0.1106, 0.4732, 0.5068], ["La", 0.6175, 0.0494, 0.6264], ["O", 0.0624, 0.0052, 0.4357], ["O", 0.7706, 0.5177, 0.7869], ["O", 0.5887, 0.5111, 0.5918], ["O", 0.8867, 0.8699, 0.4149], ["O", 0.1324, 0.8322, 0.8776], ["O", 0.6186, 0.5084, 0.8811], ["Ba", 0.7645, 0.9528, 0.7277], ["La", 0.9885, 0.5291, 0.8082], ["La", 0.6646, 0.6243, 0.8298], ["O", 0.9597, 0.3864, 0.5848], ["La", 0.8677, 0.8741, 0.5815], ["O", 0.3871, 0.3691, 0.9922], ["La", 0.1991, 0.12, 0.4779], ["Ba", 0.0471, 0.6146, 0.5704], ["La", 0.9565, 0.3741, 0.4748], ["La", 0.8111, 0.4652, 0.9098], ["Ba", 0.4101, 0.3714, 0.8334]]}, "definitions": "The barrier for holes is the channel's valence edge less the insulator's, and that for electrons is the insulator's conduction edge less the channel's. By our own rule, the glass's valence edge passes over one filled level for every 20 anions, which in oxides usually puts it 0.2 to 0.7 eV under the highest, and with nitrogen can put it further. Its conduction edge passes over up to as many empty levels that are spread over fewer than ten atoms.", "run_times": ["r²SCAN and HSE06 on the channel's crystal in our DFT code (8 atoms): 40 s on 16 vCPUs (AMD EPYC).", "melt, quench and vibrations of the glass with PET-MAD, 6 runs (96 atoms): 1,049 to 1,125 s each on 4 vCPUs (Intel Xeon).", "r²SCAN relaxation of the glass in our DFT code, 6 runs (96 atoms): 147 to 1,349 s each on 16 vCPUs (AMD EPYC, Intel Xeon).", "levels of the glass in our DFT code, once with HSE06 and twice with dielectric-dependent PBE0, 6 runs (96 atoms): 417 to 1,288 s each on 16 vCPUs (AMD EPYC, Intel Xeon).", "melt and quench of the insulator on the channel with PET-MAD, 10 runs (212 atoms): 478 to 1,056 s each on 16 vCPUs (AMD EPYC, Intel Xeon).", "r²SCAN relaxation of the stack in our DFT code, 10 runs (212 atoms): 218 to 585 s each on 16 vCPUs (AMD EPYC, Intel Xeon)."]}